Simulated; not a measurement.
{"formula": "BaBi6O4(PO4)4", "space_group": "P-1", "property": "relaxed structure and formation energy", "method": {"name": "r²SCAN", "program": "dft", "known_error": "On oxides and halides in our tests, it missed measured formation enthalpies by 0.07 eV per atom and volumes by 1% on average. Its competing phases and elements may have used any of our builds. Put on one zero, their energies agreed within 0.13 meV per atom in nine of ten, but about one magnetic run in fifty ended in another state."}, "notes": ["The values with spin–orbit coupling rest on a further run, with no atom moved. All the others leave it out. In our tests on four compounds of Pb, formation energies lay 0.12 eV per atom below measured enthalpies on average without the coupling, and 0.03 below with it.", "The hull is built from a list of measured and predicted phases of these elements, in the same method. Most of those were relaxed by a learned potential and then loosely by DFT, which in a few left the potential's cell as it was.", "Without spin–orbit coupling, which lowers free atoms of Tl, Pb, Bi and Po, the cohesive energy is too high.", "A label such as Bi1 counts that element's sites, in the structure's order.", "The formation energy is relative to bcc Ba, rhombohedral Bi, black P (measured enthalpies usually start from red P or else from white P, which lies higher) and O₂ molecules.", "Our list of phases has no other structure of this formula, so none was compared.", "With spin–orbit coupling a gap in r²SCAN is usually too narrow, so it needn't be nearer the real one than the gap without."], "structure": {"cell": {"a": 7.075, "b": 7.676, "c": 9.205, "alpha": 107.59, "beta": 92.55, "gamma": 111.82}, "sites": [["Ba", "1a", 0, 0, 0], ["Bi", "2i", 0.2011, 0.6923, 0.6705], ["Bi", "2i", 0.3268, 0.1181, 0.5082], ["Bi", "2i", 0.4378, 0.7902, 0.0833], ["P", "2i", 0.0441, 0.2714, 0.7541], ["P", "2i", 0.3533, 0.408, 0.2632], ["O", "2i", 0.041, 0.7796, 0.4182], ["O", "2i", 0.1332, 0.8209, 0.1644], ["O", "2i", 0.1386, 0.2836, 0.2879], ["O", "2i", 0.1507, 0.5006, 0.8328], ["O", "2i", 0.1985, 0.1718, 0.7582], ["O", "2i", 0.3304, 0.902, 0.8994], ["O", "2i", 0.3634, 0.3384, 0.0897], ["O", "2i", 0.3925, 0.6314, 0.3204], ["O", "2i", 0.4411, 0.9676, 0.6326], ["O", "2i", 0.4828, 0.6243, 0.6434]], "relaxed_in": "r²SCAN", "before_relaxation": {"source": "a measured one from the Crystallography Open Database", "space_group": "P-1", "cell": {"a": 7.014, "b": 7.608, "c": 9.252, "alpha": 107.34, "beta": 93.09, "gamma": 112.29}, "sites": [["Ba", "1a", 0, 0, 0], ["Bi", "2i", 0.1966, 0.6969, 0.6729], ["Bi", "2i", 0.3347, 0.1249, 0.5075], ["Bi", "2i", 0.4312, 0.7812, 0.084], ["P", "2i", 0.0487, 0.2662, 0.7557], ["P", "2i", 0.3416, 0.3987, 0.2608], ["O", "2i", 0.049, 0.794, 0.414], ["O", "2i", 0.121, 0.836, 0.16], ["O", "2i", 0.128, 0.258, 0.285], ["O", "2i", 0.14, 0.499, 0.831], ["O", "2i", 0.218, 0.182, 0.76], ["O", "2i", 0.319, 0.908, 0.897], ["O", "2i", 0.345, 0.332, 0.09], ["O", "2i", 0.369, 0.617, 0.321], ["O", "2i", 0.444, 0.97, 0.6333], ["O", "2i", 0.481, 0.627, 0.653]]}}, "values": {"formation_energy_eV_per_atom": -2.092, "energy_above_hull_meV_per_atom": 0, "cohesive_energy_eV_per_atom": 4.87, "band_gap_eV": 4.09, "gap_is_direct": false, "least_direct_gap_eV": 4.21, "density_g_per_cm3": 7.0, "volume_Å3_per_atom": 14.05, "magnetic_order": "none", "formation_energy_with_spin_orbit_eV_per_atom": -1.994, "band_gap_with_spin_orbit_eV": 3.56, "least_direct_gap_with_spin_orbit_eV": 3.64, "dimensions_of_bonding": 3, "is_polar": false, "nearest_neighbours_Å": {"P–O": 1.53, "Bi–O": 2.13, "Ba–O": 2.68}, "neighbours": {"Ba": "10 O at 2.68 to 3.06 Å", "Bi1": "6 O (5 at 2.13 to 2.52 and 1 at 2.90 Å) [1 more O at 3.19 Å]", "Bi2": "7 O at 2.17 to 3.03 Å [2 more O at 3.17 Å]", "Bi3": "8 O at 2.27 to 2.78 Å [1 more O at 3.33 Å]", "P1 and P2": "4 O at 1.53 to 1.55 Å", "O1": "1 P at 1.55 Å and 3 Bi (1 at 2.48, 1 at 2.90 and 1 at 3.03 Å)", "O2, O3 and O7": "1 P at 1.53 to 1.54 Å, 1 Bi at 2.38 to 2.52 Å and 1 Ba at 2.68 to 2.76 Å", "O4, O8 and O10": "1 P at 1.54 to 1.55 Å and 2 Bi (1 at 2.25 to 2.35 and 1 at 2.74 to 2.78 Å)", "O5": "1 P at 1.55 Å, 2 Bi at 2.49 and 2.77 Å and 1 Ba at 3.06 Å", "O6": "3 Bi (1 at 2.13, 1 at 2.27 and 1 at 2.33 Å) and 1 Ba at 2.82 Å", "O9": "4 Bi (1 at 2.17, 2 at 2.30 and 1 at 2.59 Å)"}, "shortest_distances_of_other_pairs_Å": {"Bi–P": 3.3, "Ba–P": 3.31, "Bi–Bi": 3.53, "Ba–Bi": 3.91}, "lowest_mixture_of_other_formulas": [{"formula": "Bi3O3(PO4)", "space_group": "C2/m", "share_of_atoms": 0.473, "formation_energy_eV_per_atom": -1.736, "structure_is_by_analogy": true}, {"formula": "Ba3Bi2(PO4)4", "space_group": "C2/c", "share_of_atoms": 0.269, "formation_energy_eV_per_atom": -2.653, "structure_is_from": "the Materials Project"}, {"formula": "BiPO4", "space_group": "P2_1/c", "share_of_atoms": 0.258, "formation_energy_eV_per_atom": -2.089, "structure_is_from": "the Materials Project"}], "energy_above_that_mixture_meV_per_atom": -18}, "measured": ["Measured at an unlisted temperature: a = 7.014 Å, b = 7.608 Å, c = 9.252 Å, α = 107.34°, β = 93.09° and γ = 112.29° (Acta Crystallographica B, 2003; COD 2103950). The relaxed volume is 1.7% larger. In the measured cell, the relaxed fractional coordinates put every atom within 0.18 Å of its measured place. One Ba atom's 8 nearest O in the measured crystal lie at a mean of 2.62 Å, and in the relaxed one the same atoms lie at a mean of 2.74 Å. Either the calculation or the measurement may be at fault, since published coordinates are often much less sure than the cell.", "Measured: volume 13.81 Å³/atom (293 K, diffraction)."], "notes_on_the_results": {"notes": ["DFT reaches this structure both by itself and after a learned potential has taken the relaxation's first steps. No distortion of lower symmetry was looked for, except any that an order of spins or orbitals brings, so the crystal may be unstable against one.", "Through its 10 O, Ba shares faces with 2 Bi, edges with 4 Bi and 4 P, and corners with 2 Bi. Through its 6 O, Bi1 shares edges with 1 Ba and 4 Bi, and corners with 1 Bi (Bi–O–Bi 110°) and 4 P. Through its 7 O, Bi2 shares a face with 1 Bi, edges with 4 Bi and 1 P, and corners with 1 Ba, 2 Bi and 3 P. Through its 8 O, Bi3 shares faces with 1 Ba and 1 Bi, edges with 1 Ba and 3 Bi, and corners with 1 Bi and 5 P. Through its 4 O, P1 shares edges with 1 Ba and 1 Bi, and corners with 6 Bi. Through its 4 O, P2 shares an edge with 1 Ba, and corners with 6 Bi.", "The relaxed crystal is itself among the listed phases, one from the Materials Project, and the Materials Project or the COD lists a sample in its space group.", "No moments survive from a start with parallel spins.", "The band gap is indirect, from a point near k = (0.46, 0.17, −0.21) to Γ. The least direct gap lies at a point near k = (0.49, 0.04, −0.03). Here k is in the reciprocal axes of the conventional cell.", "Without spin–orbit coupling, a wide gap in r²SCAN of an oxide of Bi is typically within about 10% of the measured edge of absorption."]}, "run_times": {"relaxation_and_ground_state": ["The learned potential PET-MAD, first guess at the structure, which DFT may not use (31 atoms): 14 s on 4 vCPUs (AMD EPYC).", "r²SCAN single point, 3 runs (31 atoms): from 13 s (24 k-points, spin-polarised) to 29 s (100 k-points) on 16 vCPUs (AMD EPYC), summing to 58 s.", "r²SCAN single point (31 atoms, 18 k-points): 16 s on 4 vCPUs (AMD EPYC).", "r²SCAN relaxation, 2 runs (31 atoms, 7 steps): 16 s (24 k-points) and 22 s (18 k-points) on 16 vCPUs (AMD EPYC).", "r²SCAN single point with band energies, 3 runs (31 atoms, 24 k-points): from 15 s (bands at 38 k-points) to 22 s (bands at 106 k-points) on 16 vCPUs (AMD EPYC), summing to 52 s.", "r²SCAN+SOC single point with band energies, 2 runs (31 atoms, 18 k-points): 30 s (bands at 16 k-points) and 31 s (with a search for the band edges over many further k-points) on 16 vCPUs (AMD EPYC).", "Together these used 58 vCPU-minutes."]}}